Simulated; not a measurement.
{"formula": "CsAgMnTe2", "space_group": "Cmme", "property": "refractive index and optical absorption", "method": {"name": "r²SCAN+rVV10 by independent particles, moved to HSE06's gap, without excitons, local fields, phonons or spin–orbit coupling", "program": "dft", "known_error": "We have no test on magnets, and in our tests on 54 other crystals with direct gaps over 1.2 eV, it missed the refractive index measured below the gap by 3% on average."}, "notes": ["In a magnet one shift for all transitions is crude, and those within an ion's own shell, which colour many such crystals, are missing. If p, d or f levels of Te form a band edge, spin–orbit coupling mixes them, which can brighten a weak or forbidden transition, though not one that parity forbids, and can shrink the spread between polarisations.", "The onsets share the error of HSE06's gap. In our tests on eight chalcogenides of divalent manganese, HSE06 missed the measured gap by 0.3 eV on average, and was about 1 eV too narrow in the one oxide.", "The remaining notes are on the crystal's structure and ground state.", "Without a U, the gap in r²SCAN+rVV10 of a compound with moments on an open d shell can be several times too narrow.", "r²SCAN+rVV10 can choose the wrong magnetic order, or give one to a crystal that really has none."], "structure": {"cell": {"a": 6.377, "b": 15.458, "c": 6.828}, "sites": [["Cs", "4g", 0, 0.25, 0.2238], ["Ag", "4c", 0, 0, 0], ["Mn", "4b", 0.25, 0, 0.5], ["Te", "8m", 0, 0.111, 0.7074]], "relaxed_in": "r²SCAN+rVV10", "starting_structure": "a calculated one from the Alexandria database"}, "values": {"refractive_index_at_long_wavelengths": 2.41, "electronic_permittivity": 5.82, "refractive_index_at_589_nm": 2.62, "refractive_index_at_589_nm_by_polarisation": {"along a": 2.67, "along b": 2.57, "along c": 2.63}, "birefringence_at_long_wavelengths": 0.047, "birefringence_at_589_nm": 0.1, "abbe_number": 7.6, "onset_of_direct_absorption_at_1_per_μm_eV": 2.86, "onset_above_band_gap_eV": 0.28, "onset_of_direct_absorption_at_10_per_μm_eV": 3.11, "direct_absorption_at_589_nm_per_μm": 0, "efficiency_of_an_ideal_solar_cell_0.5_μm_thick_by_direct_absorption_percent": 5.8}, "ground_state": {"method": "r²SCAN+rVV10", "program": "dft", "energy_above_hull_meV_per_atom": 62, "magnetic_order": "antiferromagnetic"}, "notes_on_the_results": {"notes": ["Every transition is moved up by 0.72 eV, which makes the least direct gap 2.77 eV, as in HSE06. The band gap in HSE06 is 2.59 eV, and without phonons nothing is absorbed between the two.", "The transition across r²SCAN+rVV10's least direct gap is weak: its Kane energy 2|p|²/m is 0.86 eV, as a mean over polarisations (2.6 along a, 0.00 along b and 0.00 along c). The first transition at that point whose mean Kane energy is 1 eV or more lies 0.51 eV higher.", "Some polarisation reaches 1 per μm at 2.79 eV, and at 3.03 eV all of them do, a spread of 0.24 eV. By axis, it is first reached at 2.79 eV along a, 3.03 eV along b and 2.92 eV along c.", "Up to 10 eV, the mean ε₂, smoothed by 0.1 eV, has peaks of 6.2 at 3.6 eV, 7.8 at 4.9 eV and 8.3 at 5.8 eV.", "Sunlight (AM1.5G) offers 5.2 mA/cm² above the band gap of 2.59 eV, of which a film 500 nm thick on a mirror, with no reflection at its front, absorbs 2.8 by direct transitions. With only the radiative loss of a perfect absorber with that gap, a film's efficiency would be 5.8%.", "The remaining notes are on the crystal's structure and ground state.", "The crystal lies 62 meV per atom above another structure of this formula, one from our own calculations in space group Imma."]}, "run_times": {"this_property": ["HSE06 single point with band energies (20 atoms, 12 k-points, bands at 4 k-points, spin-polarised): 95 s on 32 vCPUs (Intel Xeon).", "r²SCAN+rVV10 single point with independent-particle optics (20 atoms, 72 k-points, 36-point k-mesh for the optics, 285 bands, k·p interpolation between the k-points, spin-polarised): 3.6 min on 16 vCPUs (Intel Xeon).", "r²SCAN+rVV10 single point with independent-particle optics (20 atoms, 72 k-points, 1 k-point for the optics, 60 empty bands, spin-polarised): 88 s on 16 vCPUs (Intel Xeon).", "Together these used 2.2 vCPU-hours."]}}